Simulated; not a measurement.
{"material": "Nb on InAs(001)", "family": "semiconductors under one contact", "design": {"semiconductor": "InAs", "face": "(001)", "contact": "Nb"}, "name": "Nb on InAs(001)", "semiconductor": "InAs", "semiconductor_face": "(001)", "contact": "Nb", "contact_structure": "bcc", "contact_space_group": "Im-3m", "spin": "none, so any magnetic order is left out", "terminating_element": null, "segregated_element": null, "method": "Periodic cells of alternating semiconductor and contact, each with two interfaces and its own orientation of the contact, which takes the strain. The learned potential PET-MAD chose each cell's endings and arrangement. Our DFT code then relaxed all but the semiconductor's middle in r²SCAN (PAW, 480 eV). A barrier joins r²SCAN's Fermi level to the bulk's HSE06 band edges through the electrostatic potential in that middle, with spin–orbit coupling in the valence edge. It and the interface energy are means of the cell's two interfaces. The interface energy is against the bulk semiconductor and the strained contact, whose strain energy is the learned potential's, at the chemical potentials given, which are in the middle of any range that is left free, and against the pure element for any added atoms. That with no reservoir has each cell at the potentials that favour it least, of those that the two crystals allow. A relaxation has settled once its forces are under 0.12 eV/Å and the next step promises under 0.03 eV, or once they are under 0.35 eV/Å and two steps have gained under 0.03 eV.", "check_against_measurements": {"summary": "The calculated electron barriers were compared with 84 published values, for cleanly laid metals and a few silicides on 16 semiconductors, and their difference between two semiconductors under one contact was 0.42 eV off (root mean square), or 0.38 eV without two partly finished cases. Diamond, SiC, GaN and ZnO were then set aside, as their barriers had been 0.6 to 1.2 eV off in separate checks of changing the contact, and on the other eleven it was 0.30 eV off, against 0.58 eV for predicting none, with barriers that were 0.16 eV too low on average, and nearly 0.4 eV on ZnS, ZnTe and CdTe. The difference between two contacts on one III–V crystal was worse than predicting none, and so was that between two nitrides or other such compounds on Si or Ge. On Ge, counting a later comparison, six of the seven contacts that were calculated under 0.35 eV measure 0.49 to 0.60. The ordered alloys, InAs, GaSb, AlSb, AlP, BP, BAs, BeTe, CdSe, the polar faces of CdS, compound contacts on any of these but Si and Ge, hole barriers, interface energies and the effect of changing the face are unchecked.", "properties": {"electron barrier": {"bar": "missed, with an error in a change of 0.42 eV, against a bar of 0.40 and 1.50 for predicting no change, once two partly finished cases are counted", "least_change_taken_as_resolved": "0.45 eV"}}, "failed": {"a barrier's change between two contacts on one III–V crystal": "an error in a change of 0.22 eV, against a bar of 0.40 and 0.17 for predicting no change", "a barrier's change between two nitrides or other such compounds on Si or Ge": "an error in a change of 0.36 eV, against a bar of 0.40 and 0.26 for predicting no change"}}, "notes": ["arsenic's chemical potential is against its layers as r²SCAN relaxed them, which lie much further apart than in grey arsenic", "every interface is clean and at 0 K; the search lets the outer 3 to 4 Å of each crystal mix, which for a reactive metal can take up most or all of the contact, as that may be only 11 Å thick", "the search is short and can miss the lowest arrangement, and the barriers have no image lowering or band bending", "the k-mesh is shifted to leave out the zone's centre, so states at a band's very edge aren't sampled; a negative barrier means that the Fermi level lies in the band, and its size is rough", "VASP supplied the band edges' small steps from the k-mesh to the true extrema, and the spin–orbit shift"], "caution": "Some of these results are doubtful; see the notes after them.", "electron_barrier_eV": -0.44, "hole_barrier_eV": 0.69, "hse06_band_gap_eV": 0.25, "interface_energy_J_per_m2": -0.1, "interface_energy_with_no_reservoir_J_per_m2": 0.2, "values_are": "means over the cells", "cells_without_a_result": 0, "barrier_standard_error_eV": 0.1, "barrier_standard_error_is": "from the 0.14 eV by which such a contact's cells usually scatter", "chemical_potentials_against_the_elements_eV": {"In": -0.39, "As": -0.39, "Nb": 0.0}, "cells": [{"contact_face": "(100)", "contact_strains_percent": [3.4, 3.4], "area_angstrom2": 93.3, "formula": "As44In35Nb63", "electron_barrier_eV": -0.46, "hole_barrier_eV": 0.71, "interface_energy_J_per_m2": -0.29, "k_mesh": [4, 4, 1], "largest_force_eV_per_angstrom": 0.05, "relaxation_settled": true, "thickest_mixed_layer_angstrom": 0.7, "contact_atoms": 63, "contact_atoms_over_3.6_angstrom_from_the_semiconductors": 32, "structure_from_the_learned_potential": {"lattice_angstrom": [[4.319, 8.638, 0.0], [-8.638, 4.319, 0.0], [-2.871, -3.222, 35.664]], "species": ["Nb", "Nb", "Nb", "Nb", "Nb", "Nb", "Nb", "Nb", "Nb", "Nb", "Nb", "Nb", "Nb", "Nb", "Nb", "Nb", "Nb", "Nb", "Nb", "Nb", "Nb", "Nb", "Nb", "Nb", "As", "As", "As", "As", "As", "As", "As", "In", "In", "In", "In", "In", "As", "As", "As", "As", "As", "In", "In", "In", "In", "In", "As", "As", "As", "As", "As", "In", "In", "In", "In", "In", "As", "As", "As", "As", "As", "In", "In", "In", "In", "In", "As", "As", "As", "As", "As", "In", "In", "In", "In", "In", "As", "As", "As", "As", "As", "In", "In", "In", "In", "In", "As", "As", "As", "As", "As", "In", "In", "In", "In", "In", "As", "As", "As", "As", "As", "As", "Nb", "Nb", "Nb", "Nb", "Nb", "Nb", "Nb", "As", "Nb", "Nb", "Nb", "Nb", "Nb", "Nb", "Nb", "Nb", "Nb", "Nb", "Nb", "Nb", "Nb", "Nb", "Nb", "Nb", "Nb", "Nb", "Nb", "Nb", "Nb", "Nb", "Nb", "Nb", "Nb", "Nb", "Nb", "Nb", "Nb", "Nb", "Nb", "Nb"], "cartesian_positions_angstrom": [[-1.424, 7.904, -14.751], [-5.759, 10.075, -14.745], [-2.526, 11.166, -14.74], [-4.693, 6.819, -14.739], [-3.586, 3.582, -14.712], [-0.348, 4.649, -14.714], [1.831, 8.994, -14.698], [-7.928, 5.75, -14.686], [-3.576, 8.981, -13.226], [0.768, 6.847, -13.213], [-0.319, 10.058, -13.158], [-2.495, 5.745, -13.167], [-5.747, 4.679, -13.162], [-1.43, 2.499, -13.118], [-6.815, 7.913, -13.102], [-4.666, 12.253, -13.078], [-2.488, 11.166, -11.577], [-5.718, 10.066, -11.592], [-4.645, 6.816, -11.519], [-1.378, 7.899, -11.522], [-3.592, 3.609, -11.42], [-7.923, 5.775, -11.416], [-0.314, 4.664, -11.413], [1.894, 8.988, -11.323], [-3.527, 9.052, -10.503], [0.805, 6.784, -10.508], [-0.379, 10.075, -10.448], [-1.447, 2.569, -10.373], [-5.856, 4.662, -10.394], [-2.47, 5.797, -10.398], [-6.728, 7.924, -10.289], [3.923, 8.627, -8.856], [-0.1, 4.267, -8.347], [-3.984, 4.189, -8.444], [-4.653, 8.603, -8.139], [0.88, 8.667, -8.276], [0.021, 10.761, -6.848], [-4.321, 6.351, -6.895], [-4.363, 10.924, -6.979], [-0.0, 2.014, -6.946], [0.019, 6.508, -6.907], [2.16, 6.478, -5.344], [-2.16, 2.16, -5.344], [-2.16, 6.478, -5.344], [-2.16, 10.797, -5.344], [-6.478, 6.478, -5.344], [2.16, 8.638, -3.818], [-2.16, 4.319, -3.818], [-2.16, 8.638, -3.818], [-6.478, 4.319, -3.818], [2.16, 4.319, -3.818], [-4.319, 8.638, -2.29], [0.0, 0.0, -2.29], [0.0, 4.319, -2.29], [0.0, 8.638, -2.29], [-4.319, 4.319, -2.29], [-4.319, 10.797, -0.764], [0.0, 2.16, -0.764], [0.0, 6.478, -0.764], [-4.319, 2.16, -0.764], [-4.319, 6.478, -0.764], [-2.16, 6.478, 0.764], [-2.16, 10.797, 0.764], [-6.478, 6.478, 0.764], [2.16, 6.478, 0.764], [-2.16, 2.16, 0.764], [-2.16, 8.638, 2.29], [-6.478, 4.319, 2.29], [2.16, 4.319, 2.29], [2.16, 8.638, 2.29], [-2.16, 4.319, 2.29], [0.0, 4.319, 3.818], [0.0, 8.638, 3.818], [-4.319, 4.319, 3.818], [-4.319, 8.638, 3.818], [4.319, 8.638, 3.818], [0.0, 6.478, 5.344], [-4.319, 2.16, 5.344], [-4.319, 6.478, 5.344], [-4.319, 10.797, 5.344], [0.0, 2.16, 5.344], [-6.464, 6.5, 6.842], [2.186, 6.47, 6.835], [-2.183, 2.21, 6.83], [-2.17, 6.469, 6.839], [-2.161, 10.828, 6.917], [2.103, 8.656, 8.335], [-2.308, 8.593, 8.4], [-2.404, 4.321, 8.428], [-6.403, 8.641, 8.451], [-6.31, 4.427, 8.498], [-0.093, 4.322, 9.62], [0.004, 0.361, 9.674], [-0.095, 8.295, 9.82], [-4.389, 7.85, 10.082], [-4.332, 4.74, 10.451], [-0.302, 2.484, 11.647], [0.835, 10.094, 11.743], [-1.346, 5.743, 11.741], [1.948, 6.687, 11.776], [-3.482, 12.004, 11.829], [-2.43, 8.963, 11.899], [-3.577, 6.735, 12.771], [-0.227, 7.869, 12.766], [2.977, 8.913, 12.758], [-2.432, 3.564, 12.791], [0.826, 4.626, 12.862], [-1.285, 11.117, 12.874], [-4.582, 9.975, 12.925], [-6.356, 5.821, 13.405], [-0.08, 2.437, 14.364], [-3.357, 12.292, 14.456], [-1.244, 5.696, 14.463], [0.931, 10.038, 14.508], [1.986, 6.817, 14.536], [-5.526, 7.959, 14.565], [-4.39, 4.594, 14.539], [-2.332, 8.973, 14.567], [3.161, 9.003, 16.016], [0.953, 4.642, 16.07], [-0.121, 7.89, 16.073], [-3.343, 6.805, 16.084], [-2.236, 3.549, 16.078], [-1.177, 11.152, 16.101], [-4.434, 10.094, 16.126], [-6.553, 5.758, 16.152], [-3.308, 12.232, 17.708], [-2.212, 8.986, 17.723], [1.026, 10.057, 17.707], [2.083, 6.842, 17.719], [-5.462, 7.919, 17.739], [-4.363, 4.668, 17.725], [-1.134, 5.745, 17.703], [-0.07, 2.513, 17.69], [3.208, 8.996, 19.298], [-4.346, 10.082, 19.312], [-1.09, 11.147, 19.305], [-0.009, 7.913, 19.327], [1.054, 4.69, 19.303], [-6.507, 5.759, 19.305], [-3.242, 6.842, 19.311], [-2.17, 3.597, 19.296]]}, "structure_relaxed_in_r2scan": {"lattice_angstrom": [[4.319, 8.638, 0.0], [-8.638, 4.319, 0.0], [-2.992, -3.231, 35.581]], "species": ["Nb", "Nb", "Nb", "Nb", "Nb", "Nb", "Nb", "Nb", "Nb", "Nb", "Nb", "Nb", "Nb", "Nb", "Nb", "Nb", "Nb", "Nb", "Nb", "Nb", "Nb", "Nb", "Nb", "Nb", "As", "As", "As", "As", "As", "As", "As", "In", "In", "In", "In", "In", "As", "As", "As", "As", "As", "In", "In", "In", "In", "In", "As", "As", "As", "As", "As", "In", "In", "In", "In", "In", "As", "As", "As", "As", "As", "In", "In", "In", "In", "In", "As", "As", "As", "As", "As", "In", "In", "In", "In", "In", "As", "As", "As", "As", "As", "In", "In", "In", "In", "In", "As", "As", "As", "As", "As", "In", "In", "In", "In", "In", "As", "As", "As", "As", "As", "As", "Nb", "Nb", "Nb", "Nb", "Nb", "Nb", "Nb", "As", "Nb", "Nb", "Nb", "Nb", "Nb", "Nb", "Nb", "Nb", "Nb", "Nb", "Nb", "Nb", "Nb", "Nb", "Nb", "Nb", "Nb", "Nb", "Nb", "Nb", "Nb", "Nb", "Nb", "Nb", "Nb", "Nb", "Nb", "Nb", "Nb", "Nb", "Nb", "Nb"], "cartesian_positions_angstrom": [[-1.368, 7.89, -14.744], [-5.684, 10.052, -14.705], [-2.463, 11.143, -14.713], [-4.619, 6.796, -14.712], [-3.53, 3.56, -14.687], [-0.292, 4.632, -14.709], [1.89, 8.972, -14.659], [-7.864, 5.724, -14.669], [-3.521, 8.946, -13.203], [0.785, 6.799, -13.199], [-0.287, 10.019, -13.148], [-2.45, 5.713, -13.15], [-5.696, 4.641, -13.143], [-1.384, 2.469, -13.102], [-6.768, 7.881, -13.119], [-4.624, 12.222, -13.046], [-2.467, 11.13, -11.577], [-5.686, 10.011, -11.608], [-4.608, 6.758, -11.503], [-1.343, 7.845, -11.496], [-3.559, 3.552, -11.406], [-7.897, 5.745, -11.45], [-0.291, 4.608, -11.406], [1.895, 8.945, -11.379], [-3.495, 9.02, -10.485], [0.867, 6.732, -10.478], [-0.346, 10.03, -10.408], [-1.412, 2.498, -10.345], [-5.831, 4.633, -10.381], [-2.439, 5.735, -10.338], [-6.711, 7.869, -10.28], [3.89, 8.671, -8.83], [-0.069, 4.309, -8.386], [-4.0, 4.164, -8.429], [-4.651, 8.596, -8.156], [0.958, 8.663, -8.249], [0.014, 10.739, -6.826], [-4.32, 6.345, -6.882], [-4.354, 10.919, -6.964], [-0.002, 2.058, -6.929], [0.007, 6.528, -6.895], [2.16, 6.478, -5.344], [-2.16, 2.16, -5.344], [-2.16, 6.478, -5.344], [-2.16, 10.797, -5.344], [-6.478, 6.478, -5.344], [2.16, 8.638, -3.818], [-2.16, 4.319, -3.818], [-2.16, 8.638, -3.818], [-6.478, 4.319, -3.818], [2.16, 4.319, -3.818], [-4.319, 8.638, -2.29], [0.0, 0.0, -2.29], [0.0, 4.319, -2.29], [0.0, 8.638, -2.29], [-4.319, 4.319, -2.29], [-4.319, 10.797, -0.764], [0.0, 2.16, -0.764], [0.0, 6.478, -0.764], [-4.319, 2.16, -0.764], [-4.319, 6.478, -0.764], [-2.16, 6.478, 0.764], [-2.16, 10.797, 0.764], [-6.478, 6.478, 0.764], [2.16, 6.478, 0.764], [-2.16, 2.16, 0.764], [-2.16, 8.638, 2.29], [-6.478, 4.319, 2.29], [2.16, 4.319, 2.29], [2.16, 8.638, 2.29], [-2.16, 4.319, 2.29], [0.0, 4.319, 3.818], [0.0, 8.638, 3.818], [-4.319, 4.319, 3.818], [-4.319, 8.638, 3.818], [4.319, 8.638, 3.818], [0.0, 6.478, 5.344], [-4.319, 2.16, 5.344], [-4.319, 6.478, 5.344], [-4.319, 10.797, 5.344], [0.0, 2.16, 5.344], [-6.468, 6.498, 6.879], [2.188, 6.46, 6.852], [-2.182, 2.196, 6.848], [-2.168, 6.453, 6.86], [-2.163, 10.832, 6.945], [2.108, 8.644, 8.331], [-2.325, 8.587, 8.389], [-2.426, 4.304, 8.424], [-6.423, 8.652, 8.468], [-6.33, 4.415, 8.521], [-0.13, 4.308, 9.66], [-0.023, 0.356, 9.743], [-0.097, 8.273, 9.82], [-4.405, 7.838, 10.102], [-4.332, 4.736, 10.509], [-0.234, 2.489, 11.667], [0.9, 10.112, 11.72], [-1.319, 5.748, 11.711], [2.017, 6.686, 11.732], [-3.409, 11.987, 11.841], [-2.375, 8.943, 11.867], [-3.508, 6.755, 12.772], [-0.148, 7.868, 12.748], [3.024, 8.907, 12.793], [-2.362, 3.577, 12.828], [0.896, 4.64, 12.887], [-1.234, 11.072, 12.91], [-4.52, 9.956, 12.935], [-6.336, 5.834, 13.456], [-0.038, 2.463, 14.404], [-3.314, 12.272, 14.482], [-1.186, 5.707, 14.461], [0.99, 10.056, 14.501], [2.06, 6.805, 14.52], [-5.45, 7.994, 14.564], [-4.342, 4.594, 14.525], [-2.284, 8.966, 14.552], [3.191, 9.003, 16.019], [1.011, 4.657, 16.075], [-0.072, 7.889, 16.055], [-3.269, 6.807, 16.056], [-2.212, 3.569, 16.083], [-1.119, 11.154, 16.108], [-4.392, 10.09, 16.148], [-6.521, 5.759, 16.156], [-3.301, 12.226, 17.689], [-2.178, 8.969, 17.7], [1.032, 10.04, 17.661], [2.091, 6.832, 17.704], [-5.441, 7.92, 17.713], [-4.341, 4.663, 17.682], [-1.12, 5.75, 17.678], [-0.063, 2.516, 17.677], [3.187, 8.981, 19.24], [-4.36, 10.072, 19.281], [-1.116, 11.132, 19.27], [-0.042, 7.901, 19.325], [1.022, 4.66, 19.256], [-6.524, 5.734, 19.258], [-3.254, 6.825, 19.283], [-2.201, 3.58, 19.255]]}}, {"contact_face": "(100)", "contact_strains_percent": [-2.5, -2.5], "area_angstrom2": 93.3, "formula": "As49In40Nb71", "electron_barrier_eV": -0.43, "hole_barrier_eV": 0.68, "interface_energy_J_per_m2": 0.08, "rough_electron_barriers_at_the_semiconductors_upper_and_lower_faces_from_the_field_in_its_middle_eV": [-0.29, -0.57], "k_mesh": [4, 4, 1], "largest_force_eV_per_angstrom": 0.078, "relaxation_settled": true, "thickest_mixed_layer_angstrom": 0.8, "contact_atoms": 71, "contact_atoms_over_3.6_angstrom_from_the_semiconductors": 38, "structure_from_the_learned_potential": {"lattice_angstrom": [[4.319, 8.638, 0.0], [-8.638, 4.319, 0.0], [2.298, -1.069, 39.46]], "species": ["Nb", "Nb", "Nb", "Nb", "Nb", "Nb", "Nb", "Nb", "Nb", "Nb", "Nb", "Nb", "Nb", "Nb", "Nb", "Nb", "Nb", "Nb", "As", "As", "As", "As", "As", "As", "As", "In", "In", "In", "In", "In", "As", "As", "As", "As", "As", "In", "In", "In", "In", "In", "As", "As", "As", "As", "As", "In", "In", "In", "In", "In", "As", "As", "As", "As", "As", "In", "In", "In", "In", "In", "As", "As", "As", "As", "As", "In", "In", "In", "In", "In", "As", "As", "As", "As", "As", "In", "In", "In", "In", "In", "As", "As", "As", "As", "As", "In", "In", "In", "In", "In", "As", "As", "As", "As", "As", "In", "In", "In", "In", "In", "As", "As", "As", "As", "As", "As", "Nb", "Nb", "Nb", "Nb", "Nb", "Nb", "Nb", "Nb", "As", "Nb", "Nb", "Nb", "Nb", "Nb", "Nb", "Nb", "Nb", "Nb", "Nb", "Nb", "Nb", "Nb", "Nb", "Nb", "Nb", "Nb", "Nb", "Nb", "Nb", "Nb", "Nb", "Nb", "Nb", "Nb", "Nb", "Nb", "Nb", "Nb", "Nb", "Nb", "Nb", "Nb", "Nb", "Nb", "Nb", "Nb", "Nb", "Nb", "Nb", "Nb", "Nb", "Nb", "Nb", "Nb"], "cartesian_positions_angstrom": [[-1.435, 2.843, -16.333], [-7.224, 5.713, -16.325], [-4.328, 4.278, -16.367], [-1.431, 10.045, -16.311], [-2.901, 7.152, -16.301], [1.473, 8.6, -16.251], [-5.811, 8.596, -16.234], [-4.342, 11.488, -16.239], [0.006, 5.707, -16.229], [-6.502, 3.594, -14.672], [-2.146, 4.985, -14.669], [-3.494, 2.167, -14.631], [-5.15, 6.407, -14.622], [-3.628, 9.346, -14.548], [-0.697, 7.868, -14.55], [-0.59, 0.772, -14.459], [0.577, 3.468, -14.424], [2.157, 6.444, -14.329], [-1.361, 10.082, -13.46], [-2.966, 7.133, -13.456], [-4.324, 4.288, -13.48], [-5.787, 8.52, -13.386], [1.465, 8.694, -13.398], [-4.253, 11.529, -13.175], [-0.074, 5.689, -13.178], [-1.592, 2.372, -11.973], [-7.062, 6.232, -11.964], [2.163, 6.462, -11.239], [-2.469, 10.771, -11.106], [-1.851, 6.481, -11.102], [2.205, 8.846, -10.057], [-6.52, 8.41, -10.045], [-6.52, 4.462, -9.994], [-2.114, 4.152, -9.994], [-2.157, 8.627, -9.673], [-4.318, 4.314, -8.471], [4.265, 8.658, -8.4], [0.051, 4.29, -8.398], [0.166, 8.694, -8.344], [-4.483, 8.573, -8.339], [0.004, 10.849, -6.879], [-4.321, 6.416, -6.878], [-4.33, 10.79, -6.91], [0.001, 2.154, -6.865], [0.014, 6.478, -6.91], [2.16, 6.478, -5.344], [-2.16, 2.16, -5.344], [-2.16, 6.478, -5.344], [-2.16, 10.797, -5.344], [-6.478, 6.478, -5.344], [2.16, 8.638, -3.818], [-2.16, 4.319, -3.818], [-2.16, 8.638, -3.818], [-6.478, 4.319, -3.818], [2.16, 4.319, -3.818], [-4.319, 8.638, -2.29], [0.0, 0.0, -2.29], [0.0, 4.319, -2.29], [0.0, 8.638, -2.29], [-4.319, 4.319, -2.29], [-4.319, 10.797, -0.764], [0.0, 2.16, -0.764], [0.0, 6.478, -0.764], [-4.319, 2.16, -0.764], [-4.319, 6.478, -0.764], [-2.16, 6.478, 0.764], [-2.16, 10.797, 0.764], [-6.478, 6.478, 0.764], [2.16, 6.478, 0.764], [-2.16, 2.16, 0.764], [-2.16, 8.638, 2.29], [-6.478, 4.319, 2.29], [2.16, 4.319, 2.29], [2.16, 8.638, 2.29], [-2.16, 4.319, 2.29], [0.0, 4.319, 3.818], [0.0, 8.638, 3.818], [-4.319, 4.319, 3.818], [-4.319, 8.638, 3.818], [4.319, 8.638, 3.818], [0.0, 6.478, 5.344], [-4.319, 2.16, 5.344], [-4.319, 6.478, 5.344], [-4.319, 10.797, 5.344], [0.0, 2.16, 5.344], [-6.491, 6.598, 6.885], [2.136, 6.408, 6.839], [-2.143, 2.258, 6.854], [-2.151, 6.485, 6.905], [-2.155, 10.686, 6.8], [-6.61, 4.264, 8.203], [2.332, 8.629, 8.236], [-2.19, 8.664, 8.502], [2.172, 4.384, 8.552], [-2.021, 4.335, 8.528], [-4.437, 4.514, 9.582], [0.2, 8.744, 9.722], [-4.247, 12.28, 9.85], [-4.312, 9.123, 10.251], [0.165, 4.157, 10.405], [-5.637, 6.492, 11.079], [1.484, 6.667, 11.569], [-4.342, 2.495, 11.657], [-1.07, 0.994, 11.793], [-2.827, 5.393, 11.915], [-1.548, 8.202, 11.944], [-4.853, 11.533, 12.709], [1.061, 2.052, 12.84], [0.863, 8.905, 12.74], [-3.858, 7.577, 12.877], [-2.001, 3.163, 12.872], [-5.071, 4.654, 12.964], [-0.622, 6.003, 12.95], [-2.16, 10.423, 13.039], [2.342, 4.453, 13.477], [1.579, 6.762, 14.538], [-1.27, 0.982, 14.543], [-4.213, 2.428, 14.575], [-7.132, 3.926, 14.639], [-2.828, 5.344, 14.684], [-1.358, 8.207, 14.671], [0.087, 3.892, 14.698], [-4.2, 9.64, 14.798], [-5.642, 6.701, 14.939], [2.251, 4.636, 16.42], [-3.482, 7.487, 16.447], [-0.612, 6.057, 16.292], [0.795, 1.732, 16.36], [-4.928, 4.543, 16.398], [-2.091, 3.147, 16.29], [3.71, 7.494, 16.282], [-2.006, 10.371, 16.36], [0.846, 8.928, 16.257], [0.096, 3.907, 18.061], [-5.653, 6.774, 18.152], [-2.768, 5.331, 18.09], [-1.326, 1.006, 17.997], [-7.09, 3.886, 18.088], [-4.197, 2.435, 18.028], [1.559, 6.79, 18.036], [-4.201, 9.664, 18.121], [-1.313, 8.202, 18.072], [-2.04, 3.184, 19.724], [0.835, 1.747, 19.779], [-4.925, 4.619, 19.794], [0.852, 8.931, 19.736], [3.729, 7.505, 19.782], [-2.038, 10.374, 19.795], [-0.6, 6.076, 19.762], [2.28, 4.648, 19.811], [-3.482, 7.513, 19.839], [-4.193, 2.452, 21.469], [-1.304, 1.032, 21.46], [-7.067, 3.904, 21.534], [-1.317, 8.237, 21.526], [1.574, 6.802, 21.516], [-4.193, 9.68, 21.581], [-2.765, 5.365, 21.49], [0.126, 3.945, 21.476], [-5.645, 6.814, 21.55]]}, "structure_relaxed_in_r2scan": {"lattice_angstrom": [[4.319, 8.638, 0.0], [-8.638, 4.319, 0.0], [2.308, -1.096, 39.457]], "species": ["Nb", "Nb", "Nb", "Nb", "Nb", "Nb", "Nb", "Nb", "Nb", "Nb", "Nb", "Nb", "Nb", "Nb", "Nb", "Nb", "Nb", "Nb", "As", "As", "As", "As", "As", "As", "As", "In", "In", "In", "In", "In", "As", "As", "As", "As", "As", "In", "In", "In", "In", "In", "As", "As", "As", "As", "As", "In", "In", "In", "In", "In", "As", "As", "As", "As", "As", "In", "In", "In", "In", "In", "As", "As", "As", "As", "As", "In", "In", "In", "In", "In", "As", "As", "As", "As", "As", "In", "In", "In", "In", "In", "As", "As", "As", "As", "As", "In", "In", "In", "In", "In", "As", "As", "As", "As", "As", "In", "In", "In", "In", "In", "As", "As", "As", "As", "As", "As", "Nb", "Nb", "Nb", "Nb", "Nb", "Nb", "Nb", "Nb", "As", "Nb", "Nb", "Nb", "Nb", "Nb", "Nb", "Nb", "Nb", "Nb", "Nb", "Nb", "Nb", "Nb", "Nb", "Nb", "Nb", "Nb", "Nb", "Nb", "Nb", "Nb", "Nb", "Nb", "Nb", "Nb", "Nb", "Nb", "Nb", "Nb", "Nb", "Nb", "Nb", "Nb", "Nb", "Nb", "Nb", "Nb", "Nb", "Nb", "Nb", "Nb", "Nb", "Nb", "Nb", "Nb"], "cartesian_positions_angstrom": [[-1.432, 2.834, -16.343], [-7.226, 5.725, -16.334], [-4.327, 4.279, -16.38], [-1.424, 10.035, -16.338], [-2.911, 7.164, -16.33], [1.482, 8.612, -16.246], [-5.822, 8.59, -16.23], [-4.331, 11.479, -16.254], [-0.004, 5.715, -16.25], [-6.491, 3.583, -14.753], [-2.156, 4.988, -14.742], [-3.484, 2.178, -14.679], [-5.166, 6.394, -14.669], [-3.639, 9.339, -14.588], [-0.691, 7.87, -14.59], [-0.552, 0.784, -14.461], [0.536, 3.467, -14.417], [2.151, 6.446, -14.293], [-1.365, 10.08, -13.475], [-2.965, 7.131, -13.466], [-4.326, 4.285, -13.451], [-5.802, 8.498, -13.379], [1.479, 8.721, -13.389], [-4.223, 11.542, -13.194], [-0.106, 5.684, -13.179], [-1.539, 2.339, -11.934], [-7.099, 6.31, -11.887], [2.154, 6.472, -11.291], [-2.477, 10.766, -11.147], [-1.836, 6.491, -11.135], [2.197, 8.837, -10.029], [-6.513, 8.437, -10.009], [-6.507, 4.454, -9.998], [-2.134, 4.162, -9.999], [-2.158, 8.632, -9.677], [-4.318, 4.315, -8.475], [4.282, 8.653, -8.414], [0.028, 4.297, -8.41], [0.155, 8.696, -8.352], [-4.465, 8.576, -8.343], [0.0, 10.85, -6.866], [-4.319, 6.418, -6.865], [-4.327, 10.794, -6.893], [0.0, 2.155, -6.857], [0.008, 6.48, -6.895], [2.16, 6.478, -5.344], [-2.16, 2.16, -5.344], [-2.16, 6.478, -5.344], [-2.16, 10.797, -5.344], [-6.478, 6.478, -5.344], [2.16, 8.638, -3.818], [-2.16, 4.319, -3.818], [-2.16, 8.638, -3.818], [-6.478, 4.319, -3.818], [2.16, 4.319, -3.818], [-4.319, 8.638, -2.29], [0.0, 0.0, -2.29], [0.0, 4.319, -2.29], [0.0, 8.638, -2.29], [-4.319, 4.319, -2.29], [-4.319, 10.797, -0.764], [0.0, 2.16, -0.764], [0.0, 6.478, -0.764], [-4.319, 2.16, -0.764], [-4.319, 6.478, -0.764], [-2.16, 6.478, 0.764], [-2.16, 10.797, 0.764], [-6.478, 6.478, 0.764], [2.16, 6.478, 0.764], [-2.16, 2.16, 0.764], [-2.16, 8.638, 2.29], [-6.478, 4.319, 2.29], [2.16, 4.319, 2.29], [2.16, 8.638, 2.29], [-2.16, 4.319, 2.29], [0.0, 4.319, 3.818], [0.0, 8.638, 3.818], [-4.319, 4.319, 3.818], [-4.319, 8.638, 3.818], [4.319, 8.638, 3.818], [0.0, 6.478, 5.344], [-4.319, 2.16, 5.344], [-4.319, 6.478, 5.344], [-4.319, 10.797, 5.344], [0.0, 2.16, 5.344], [-6.488, 6.59, 6.903], [2.138, 6.464, 6.862], [-2.141, 2.276, 6.862], [-2.153, 6.479, 6.922], [-2.156, 10.69, 6.828], [-6.594, 4.264, 8.239], [2.364, 8.689, 8.264], [-2.184, 8.647, 8.507], [2.164, 4.398, 8.509], [-2.028, 4.341, 8.536], [-4.425, 4.429, 9.666], [0.201, 8.708, 9.724], [-4.231, 12.24, 9.891], [-4.345, 9.078, 10.237], [0.152, 4.11, 10.374], [-5.674, 6.489, 11.017], [1.389, 6.71, 11.402], [-4.36, 2.45, 11.704], [-1.075, 0.937, 11.86], [-2.825, 5.378, 11.945], [-1.576, 8.214, 12.005], [-4.931, 11.338, 12.639], [1.046, 2.173, 12.804], [0.864, 8.871, 12.815], [-3.897, 7.606, 12.914], [-2.019, 3.135, 12.963], [-5.135, 4.686, 12.951], [-0.595, 5.967, 13.008], [-2.207, 10.452, 13.094], [2.288, 4.554, 13.445], [1.545, 6.796, 14.62], [-1.249, 0.971, 14.573], [-4.216, 2.434, 14.617], [-7.174, 3.933, 14.612], [-2.822, 5.346, 14.708], [-1.372, 8.178, 14.718], [0.067, 3.906, 14.765], [-4.218, 9.645, 14.825], [-5.678, 6.73, 14.888], [2.247, 4.648, 16.43], [-3.492, 7.485, 16.442], [-0.627, 6.067, 16.379], [0.812, 1.728, 16.374], [-4.928, 4.563, 16.379], [-2.086, 3.15, 16.342], [3.73, 7.486, 16.343], [-1.986, 10.372, 16.354], [0.845, 8.927, 16.314], [0.105, 3.903, 18.07], [-5.646, 6.772, 18.118], [-2.778, 5.329, 18.071], [-1.304, 0.997, 17.997], [-7.053, 3.877, 18.07], [-4.175, 2.425, 18.02], [1.574, 6.78, 18.061], [-4.195, 9.651, 18.13], [-1.313, 8.204, 18.086], [-2.027, 3.162, 19.718], [0.848, 1.721, 19.767], [-4.913, 4.607, 19.769], [0.872, 8.914, 19.725], [3.759, 7.488, 19.794], [-2.02, 10.358, 19.785], [-0.601, 6.065, 19.75], [2.276, 4.627, 19.829], [-3.484, 7.5, 19.853], [-4.172, 2.423, 21.458], [-1.29, 1.004, 21.448], [-7.044, 3.866, 21.523], [-1.3, 8.213, 21.492], [1.576, 6.787, 21.492], [-4.183, 9.662, 21.574], [-2.755, 5.345, 21.466], [0.126, 3.928, 21.467], [-5.647, 6.8, 21.533]]}}], "notes_on_the_results": {"notes": ["in cells 1 and 2 the two interfaces together are rich in the semiconductor's anions, as the search could choose among a face's endings and add atoms; a real contact with fewer to draw on could have another barrier", "at electron barriers under 0.11 eV the Fermi level is inside r²SCAN's own conduction band, whose electrons may hold the barrier up", "a negative interface energy may mean that the two crystals gain by reacting, or may come from where a free chemical potential was put in its range. The barrier is that of the arrangements found, and another search could give a different one", "the search could add or remove atoms at the chemical potentials given, as if from a reservoir, and the interface energy includes what that gained; had the two crystals been their only source, with pure elements left over, the same cells would give 0.20 J/m², or less if those elements reacted in turn"]}, "run_times": ["structure search with the learned potential PET-MAD, 6 runs (92 to 188 atoms): 370 to 981 s each on 16 vCPUs (AMD EPYC).", "r²SCAN relaxation in our DFT code, 2 runs (142 to 160 atoms): 294 to 295 s each on 16 vCPUs (AMD EPYC).", "r²SCAN single point in our DFT code (142 atoms): 509 s on 60 vCPUs (AMD EPYC).", "r²SCAN single point in our DFT code (160 atoms): 243 s on 60 vCPUs (AMD EPYC)."]}